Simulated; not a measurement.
{"formula": "CuAuAl2Te4", "space_group": "I-4", "property": "Mössbauer parameters", "of": {"nucleus": "197Au"}, "method": {"name": "r²SCAN+rVV10", "program": "dft", "known_error": "Those of linear gold(I) were 11 to 38% too small, and those of square-planar gold(III) up to 1.9 mm/s off, most of all where the measured one is near zero."}, "notes": ["Spin–orbit coupling is left out, which can move the gradients at and beside Au and Te. In our tests it moved some heavy elements' by next to nothing, and Bi's in Bi₂Se₃ by over half.", "The remaining notes are on the crystal's structure and ground state.", "r²SCAN+rVV10 puts Cu's and Ag's filled d levels too high, so such a compound's gap is typically 0.6 to 1.1 eV too narrow, and can close.", "With spin–orbit coupling a gap in r²SCAN+rVV10 is usually too narrow, so it needn't be nearer the real one than the gap without."], "values": {"sites": {"Au": {"isomer_shift_mm_per_s": null, "quadrupole_splitting_mm_per_s": 0.11, "Vzz_1e21_V_per_m2": 1.02, "asymmetry": 0, "Vzz_axis": "along c"}}}, "structure": {"cell": {"a": 6.12, "c": 12.072}, "sites": [["Cu", "2a", 0, 0, 0], ["Au", "2c", 0, 0.5, 0.25], ["Al", "2b", 0, 0, 0.5], ["Al", "2d", 0, 0.5, 0.75], ["Te", "8g", 0.2388, 0.2521, 0.88]], "relaxed_in": "r²SCAN+rVV10", "starting_structure": "a calculated one from the Open Quantum Materials Database"}, "ground_state": {"method": "r²SCAN+rVV10", "program": "dft", "energy_above_hull_meV_per_atom": 24, "magnetic_order": "none"}, "notes_on_the_results": {"notes": ["The parameters are for atoms at rest. Velocities are for the γ ray of 77.3 keV. The splitting has the sign of eQVzz, for the ground level's tabulated quadrupole moment Q of +547 mb (Stone, IAEA, INDC(NDS)-0833, 2021).", "At Au the isomer shift comes out as −0.90 mm/s.", "By Löwdin's projections in the DFT code, Au's d orbitals hold 9.82 electrons, and dxy + dx²−y² − (dxz + dyz)/2 − dz² is 0.00, with z along the axis of Vzz. These counts move charge from anions to cations, so they compare only between sites with like neighbours, and to about 0.03 electron. A positive imbalance makes Vzz more positive, but uneven p orbitals, which aren't counted, often outweigh it.", "The isomer shift is against a source in Pt, from the density at the nucleus by a straight line that is fitted to the measured shifts of 12 sites. It misses those by nearly a fifth of their range, so the shift isn't given as a value."]}, "run_times": {"this_property": ["r²SCAN+rVV10 single point with electric field gradients (8 atoms, 200 k-points): 37 s on 4 vCPUs (Intel Xeon).", "r²SCAN+rVV10 single point (8 atoms, 200 k-points): 37 s on 4 vCPUs (AMD EPYC).", "Together these used 4.9 vCPU-minutes."]}}